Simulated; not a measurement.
{"formula": "LaMnAsO", "space_group": "P4/nmm", "property": "effective masses", "method": {"name": "r²SCAN without spin–orbit coupling or phonons, as the bare bands' conductivity masses, averaged over each edge's carriers at 300 K", "program": "The DFT code and BoltzTraP2 26.3.1", "known_error": "We have no test on magnets or on bands as narrow as its electrons', whose masses depend strongly on the functional, and whose real carriers often hop as small polarons."}, "notes": ["A carrier's mass is the harmonic mean over directions.", "The distance to the next band is the least at one k-point, among the states within 0.1 eV of the edge.", "The moments are held in their order, which a real crystal may have lost at 300 K. Another order, even of nearly the same energy, can halve or double a heavy mass.", "The remaining notes are on the crystal's structure and ground state.", "r²SCAN can choose the wrong magnetic order, or give one to a crystal that really has none."], "caution": "Some of these results are doubtful; see the notes after them.", "structure": {"origin_choice": 2, "cell": {"a": 4.118, "c": 9.074}, "sites": [["La", "2c", 0.25, 0.25, 0.3675], ["Mn", "2a", 0.75, 0.25, 0], ["As", "2c", 0.25, 0.25, 0.835], ["O", "2b", 0.75, 0.25, 0.5]], "relaxed_in": "r²SCAN", "starting_structure": "a calculated one from the Open Quantum Materials Database"}, "values": {"electron_mass_mₑ": 3.9, "electron_masses_by_direction_mₑ": {"in the ab plane": 2.9, "along c": 13}, "electron_density_of_states_mass_mₑ": 8.4, "effective_density_of_conduction_states_at_300_K_per_cm3": 6.1e+20, "conduction_bottom_at": "M", "distance_to_the_next_conduction_band_of_its_spin_eV": 0.0, "hole_mass_mₑ": 0.72, "hole_masses_by_direction_mₑ": {"in the ab plane": 0.49, "along c": 13}, "hole_density_of_states_mass_mₑ": 2.4, "effective_density_of_valence_states_at_300_K_per_cm3": 9.2e+19, "valence_top_at": "Γ", "distance_to_the_next_valence_band_of_its_spin_eV": 0.0}, "ground_state": {"method": "r²SCAN", "program": "dft", "energy_above_hull_meV_per_atom": 0, "magnetic_order": "antiferromagnetic"}, "notes_on_the_results": {"notes": ["Two bands of one spin meet at the conduction bottom.", "Two bands of one spin meet at the valence top.", "The gap of these bands, 1.02 eV, is well under HSE06's, 1.74, but HSE06 can overstate the gaps of such compounds, so either may be the nearer.", "The remaining notes are on the crystal's structure and ground state.", "Without a U, the gap in r²SCAN of a compound with moments on an open d shell can be several times too narrow."]}, "run_times": {"this_property": ["r²SCAN single point with band energies, 2 runs (8 atoms, 256 k-points, spin-polarised): 48 s (bands at 50 k-points) and 51 s (bands at 2 k-points) on 4 vCPUs.", "r²SCAN single point with band energies, 5 runs (8 atoms, 256 k-points, spin-polarised): from 25 s (bands at 210 k-points) to 44 s (bands at 247 k-points) on 16 vCPUs, summing to 2.6 min.", "BoltzTraP2, band interpolation and Boltzmann transport (8 atoms, 10 bands, 715 irreducible k-points): 24 s on 4 vCPUs (Intel Xeon).", "Together these used 50 vCPU-minutes."]}}